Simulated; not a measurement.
{"formula": "PbSe", "space_group": "Fm-3m", "property": "the elastic constants, and the bulk, shear and Young's moduli", "method": {"name": "small strains, starting from the crystal as relaxed in revPBE+D3", "program": "our DFT code", "run_in": "revPBE+D3", "as_run": ["Our DFT code strained the relaxed crystal, in revPBE+D3."], "in_general": "The cell is strained slightly along each independent direction, its atoms are relaxed, and the elastic constants are read from the stresses, in the ground state's own method and magnetic order. The moduli are Hill's means for a dense polycrystal at 0 K. They say how a perfect crystal gives at first, and nothing of when it yields or breaks. Our DFT code, VASP or ABINIT gives the forces and stresses, and our own scripts fit the constants to them. Outside our DFT code they also relax the atoms, and they correct VASP's stress for its cutoff."}, "notes": ["Our DFT code strained the relaxed crystal, in revPBE+D3."], "caution": "Some of these results are doubtful; see the notes after them.", "values": {"bulk_modulus_in_GPa": 52, "shear_modulus_in_GPa": 30, "Young's_modulus_in_GPa": 75}, "structure": {"cell": {"a": 6.11}, "sites": [["Pb", "4a", 0, 0, 0], ["Se", "4b", 0.5, 0.5, 0.5]], "relaxed_in": "revPBE+D3", "starting_structure": "a measured one from the Crystallography Open Database"}, "notes_on_the_results": {"notes": ["Elastic constants in GPa (atoms relaxed under strains of about 1%): C₁₁ = 142, C₁₂ = 7.0, C₄₄ = 16.1.", "A polycrystal, by Hill's mean: bulk modulus 51.9 GPa, shear modulus 29.9 GPa, Young's modulus 75.2 GPa, Poisson's ratio 0.26. The crystal is so anisotropic that the mean is only a rough guide, since Reuss's and Voigt's bounds put the shear modulus between 23.1 and 36.6 GPa."]}, "run_times": {"this_calculation": ["Our DFT code, revPBE+D3 relaxation in a fixed cell for the elastic constants, 2 runs (2 atoms, 1,024 k-points, 1 step): 3 to 4 s each on 4 vCPUs (Intel Xeon)."]}}